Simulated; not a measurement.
{"film": "amorphous In–Ga oxide (In:Ga = 3:1)", "defect": "one added H", "series": "Added H atoms in amorphous In–Ga oxide (In:Ga = 3:1), from site to site", "method": "Plane-wave PAW DFT in our DFT code, at the one k-point (¼, ¼, ¼) and at the film's own fixed lattice. r²SCAN found the structures, with the middle of a smooth cutoff at 330 eV in the searches and then at 540 eV. HSE06, DD-PBE0 and HISS are single points at those structures, at 510 eV. DD-PBE0 has 1/ε∞ = 0.255 of exact exchange, by the film's calculated ε∞, and HISS is a double range-separated hybrid. An even number of electrons was relaxed without spin, and then tested for a lower magnetic state in r²SCAN, but in the hybrids only at saddles with a narrow gap. \"HSE06, relaxed\" is no single point, but has each structure converged again in HSE06. At each charge DFT relaxed starting structures about the site, and for a full shell that stayed there a learned potential proposed more. The lowest form at the site was taken, which needn't be the lowest in the cell. Where hops were searched, it then settled, step by step, into any lower minimum that it reaches with its electrons kept, either over less than 0.2 eV or, if that minimum is no hop away, by a way no higher than its lowest hop. Values are for the settled form unless they say otherwise. H was searched throughout one sphere, of radius 3.5 Å about an O, so its forms lie at different places. At +1 it's a hydroxyl. At −1 it was searched as H⁻ on metal, and separately as a hydroxyl beside two electrons that metals trap within 4.2 Å of the H, and a level takes the lower of those in each method unless it says otherwise. That second search mostly began by drawing two metals together as the O between them made way. It had no learned potential, hops or settling, so how fast its form arises is unknown, and charge 0 wasn't started from it. A formation energy has the Fermi level at the conduction edge, counts O from ½O₂ and H from ½H₂ at rest, and has Kumagai and Oba's correction for a charge's images. A level (q/q′) is the Fermi level at which those charges tie. Levels are counted from the same method's conduction edge in the perfect cell, with its atoms at rest, so a negative one is in the gap and a positive one in the band. That edge is at Γ, from a 2×2×2 mesh. Electrons that spread over more than a quarter of the atoms are the band's, and give no value. Atoms' shares and charges, lengths and harmonic wavenumbers are r²SCAN's. A free energy adds the ideal gas and three modes for each atom that comes or goes, and no other change in the film's vibrations or edges. To see whether the glass itself had relaxed, each full shell's form was undone, with any missing O put back in the best of up to 25 holes. A form one hop away wasn't, and may include such a gain. It's the end of one of the lowest few hops, and others may end lower. In, Ga and Zn count as bonded to O within 2.65, 2.35 and 2.5 Å, and to H within 2.45, 2.2 and 2.25. A bond to O is broken or made if it passes that by 0.15 Å on both sides. Coordinates are in Å from the O, the vacant site, the H or the middle of two H.", "film's_making": "The film is modelled by 8 cubic, periodic and stoichiometric cells of 180 atoms, with no surface and no hydrogen of their own. A learned potential cooled each from a melt, at 10 K/ps from 1,900 to 700 K, at no pressure. r²SCAN relaxed the cells to zero pressure, though a cube keeps a shear stress of about 1 GPa, and aged them: it put a vacancy (neutral, and +2) or a proton at each O, or a hydride beside each metal atom, relaxed, undid that and relaxed again, and kept any form that was over 0.04 eV lower with no O–O or metal–metal bond. A wider search can still find lower ones. A sputtered or ALD film isn't made so, and its structure may differ.", "known_errors": "At 34 sites r²SCAN's search was repeated with twice the effort and another seed. Of their 60 forms, 49 kept their energy within 0.05 eV. Seven came out lower, by up to 0.4 eV (about 30% of r²SCAN's gap), and four higher, by up to 0.75. Forms in five compositions were relaxed again in cells eight times as large, in r²SCAN at the lower cutoff and with no new search. Some bare vacancies then gave their electrons to the band, and fell by 0.4 to 1.5 eV (30% of r²SCAN's gap or more), so the small cell can hold forms that a film wouldn't. They were all three neutral ones whose filled level lay within 0.3 eV of the conduction edge, three of 13 from there to 0.7, and seven of nine at +1 within 0.6, but none of 13 deeper forms. With electrons kept at the defect, 39 levels moved by 0.05 eV (root mean square; 4% of that gap), and 81 formation energies by 0.06, but 20 others, in which more than five atoms move over 0.5 Å, by 0.18 (15%). At the same structures, 16 r²SCAN levels differed in VASP by 0.04 eV, and 40 formation energies by 0.07 (root mean squares; 3 and 5% of the gap). From each method's conduction edge, 29 levels lay on average 0.57 eV higher in r²SCAN than in the RPA with G₀W₀'s edge, and 0.40 higher in HSE06 (19 and 14% of G₀W₀'s gap). DD-PBE0's and HISS's differed from the RPA's by 2 and 5% of it (root mean squares), though their gaps are 17% wider. Those tests were made before the hydroxyl was searched at −1. With about twice the starts its energy stayed within 0.05 eV at 17 of 24 sites, fell at six, by up to 0.3 eV (about 25% of r²SCAN's gap), and rose at one, by 0.4. A site then also starts from the whole cell's other minima, which lowered about one in eight, by a median of 0.3 eV and up to 1.2. Others may be missed by as much. In cells eight times as large, 20 forms with two electrons trapped beside one H were relaxed again too. Five of the nine whose filled level lay over r²SCAN's conduction edge or within 0.3 eV of it gave them to the band, but none of 11 deeper ones. With their electrons kept, their levels moved by 0.05 eV (root mean square; 3% of r²SCAN's gap). With the hydroxyl, 13 r²SCAN levels differed in VASP by 0.02 eV (2% of the gap), and 11 lay on average 0.57 eV over the RPA's, HSE06's 0.36 over, DD-PBE0's 0.04 under and HISS's 0.06 over (19, 12, 1 and 2% of G₀W₀'s gap). The correction for images puts its whole charge at the H, which by a model of two point charges lowers its level by about 0.02 eV.", "lab_check": "We found no measured thermodynamic level or formation energy of this defect in an amorphous film, so those and their trends with composition are unchecked. r²SCAN and HSE06 make H a shallow donor in crystalline ZnO, In₂O₃ and β-Ga₂O₃, as H or muonium is observed to be, while DD-PBE0 and HISS put its (+1/−1) level 0.3 eV under β-Ga₂O₃'s conduction edge. In dense amorphous InGaZnO₄ each method makes the lowest H⁺ stabler than the lowest H⁻ up to the conduction edge, in all eight cells, and in HSE06 no neutral atom was stable at any of 58 sites, as measured carriers and muons imply. A hydroxyl beside two trapped electrons, which was searched after that check, is stabler than the cell's lowest H⁺ at the edge in one of them in DD-PBE0 and HISS, and in none in r²SCAN or HSE06. With no bar set, H⁻'s filled level there (at the 50 or so sites where it stood out from the valence band) was on average 27% shallower in HSE06 than a measured state that grows with H but may be OH's, and 3 to 6% deeper in HISS and DD-PBE0. Five of hydrogen's harmonic wavenumbers in crystalline ZnO and In₂O₃ were 5.3% from measured ones in r²SCAN (root mean square, with the stretches' anharmonicity taken out), which just misses our bar of 5%. HSE06's gap of amorphous InGaZnO₄ is 21% under measured ones, and DD-PBE0's and HISS's are 8 to 9% over.", "cell": {"atoms": "In54 Ga18 O108", "side_Å": 13.28, "film's_density_g/cm³": 6.51}, "site": "cell 6, site 172, an O that was chosen at random, apart from its cell's others", "cell's_gap_eV": {"r²SCAN": 1.39, "HSE06": 2.37, "DD-PBE0": 3.1, "HISS": 3.29, "HSE06, relaxed": 2.41}, "calculated_static_permittivity_in_the_correction": 15.0, "charges": [{"charge": "+1", "starting_structures": "61, of which 16 went to another place or bonding", "hydrogen_is": "a hydroxyl", "hydrogen": [{"nearest_O_Å": 0.974, "next_O_Å": 1.93, "between_those_O_Å": 2.69, "nearest_O's_metals": "Ga at 2.11 Å (6 O), In at 2.27 Å (6 O), In at 2.57 Å (6 O)", "Bader_charge_e": 0.59}], "from_the_chosen_site_Å": 2.55, "film's_change": {"furthest_move": "O by 0.47 Å", "bonds_broken": "1 In–O and 1 Ga–O"}, "atoms_within_3.5_Å_xyz": "H 0.00 0.00 0.00; O -0.61 0.43 -0.63; O 0.69 0.54 1.72; Ga -2.41 -0.15 0.32; O -1.56 -1.59 1.34; In -0.34 2.34 1.08; In 2.49 0.80 0.84; O 0.14 -2.43 -1.27; In -0.93 -0.79 -2.52; O 2.41 0.77 -1.22; O -1.96 1.17 1.75; O 2.57 -1.44 0.44; In 2.10 -1.51 -1.64; O -2.52 -1.34 -1.18; In -0.63 -0.24 3.05; O 1.66 2.72 0.43; In 1.28 2.62 -1.69; O -0.68 3.18 -0.94; In -1.52 -3.06 -0.18", "H's_wavenumbers_cm⁻¹": [3551, 884, 726], "formation_energy_eV": {"r²SCAN": -1.09, "HSE06": -1.01, "DD-PBE0": -0.7, "HISS": -0.77, "HSE06, relaxed": -0.98}, "of_which_the_images'_correction_in_r²SCAN_eV": 0.1}, {"charge": "0", "searched_without": "any start from the hydroxyl beside trapped electrons, which with one electron may be a form too, and the lowest", "starting_structures": "2, of which 2 gave electrons to the conduction band", "no_form": "r²SCAN found none here, and the hybrids weren't tried."}, {"charge": "−1", "searched_as": "H⁻ on metal", "starting_structures": "45, of which 5 went to another place or bonding and 19 gave electrons to the conduction band", "hydrogen_is": "H on metal", "hydrogen": [{"nearest_O_Å": 2.344, "its_metals": "In at 1.80 Å (5 O), In at 1.93 Å (6 O)", "Bader_charge_e": -0.43}], "from_the_chosen_site_Å": 2.43, "film's_change": {"furthest_move": "O by 0.80 Å", "move_over_0.5_Å": "1 O", "bonds_made": "1 In–O"}, "atoms_within_3.5_Å_xyz": "H 0.00 0.00 0.00; In 1.25 0.30 1.25; In -1.73 0.03 -0.86; O -0.25 0.61 -2.25; O 0.77 -1.84 1.42; O -1.95 1.52 0.66; O -0.90 -2.14 -1.39; O 2.26 1.53 -0.32; O -0.10 0.86 2.71; In -1.06 -2.55 0.82; O -2.77 -1.27 0.72; In 0.39 -1.35 -2.89; In 1.76 1.50 -2.39; O 3.22 -0.69 1.13", "H's_wavenumbers_cm⁻¹": [1790, 661, 633], "highest_filled_Kohn–Sham_level_with_over_8%_on_H,_where_near_or_over_the_valence_edge_eV": {"r²SCAN": -0.55, "HSE06": -1.32, "DD-PBE0": -2.04, "HISS": -2.09, "HSE06, relaxed": -1.43}, "formation_energy_eV": {"r²SCAN": 2.11, "HSE06": 2.01, "DD-PBE0": 1.68, "HISS": 1.68, "HSE06, relaxed": 1.96}, "of_which_the_images'_correction_in_r²SCAN_eV": 0.07, "to_add_for_a_free_energy_eV": {"for its H, against 0.05 bar of H₂": {"100 °C": 0.3, "250 °C": 0.42}}}, {"charge": "−1", "searched_as": "a hydroxyl beside two trapped electrons", "starting_structures": "98, of which 74 gave electrons to the conduction band, 12 went to another place or bonding and 2 trapped their charge elsewhere in the film", "hydrogen_is": "a hydroxyl", "hydrogen": [{"nearest_O_Å": 0.969, "next_O_Å": 2.19, "between_those_O_Å": 2.78, "nearest_O's_metals": "Ga at 2.24 Å (6 O), In at 2.26 Å (5 O), In at 2.28 Å (6 O)", "Bader_charge_e": 0.56}], "trapped_electrons": {"of_the_highest_filled_level": "In with 4 O has 22% (and gains 0.71 e), In with 5 O has 14% (and gains 0.42 e)", "closest_of_those_metals": "In–In at 2.96 Å, against 3.90 in the perfect film"}, "from_the_chosen_site_Å": 2.44, "film's_change": {"furthest_move": "O by 2.90 Å", "move_over_0.5_Å": "6 O, 3 In and 1 Ga", "bonds_broken": "8 In–O and 2 Ga–O", "bonds_made": "8 In–O"}, "atoms_within_3.5_Å_xyz": "H 0.00 0.00 0.00; O -0.39 0.70 -0.54; O -1.29 -0.98 1.48; O 0.15 -2.08 -1.11; Ga -2.33 0.31 0.49; In -0.96 -0.48 -2.40; In 2.04 1.02 1.41; In 2.15 -1.13 -1.38; O 2.50 1.01 -0.73; O -2.47 -0.94 -0.96; O 2.49 -1.15 0.73; In 0.95 2.30 -1.41; In -1.44 -2.60 0.09; O -1.75 1.66 1.84; In -0.32 0.40 3.09; O 0.98 -0.43 -3.08; O 1.40 3.00 0.63", "H's_wavenumbers_cm⁻¹": [3656, 870, 692], "trapped_electrons'_Kohn–Sham_level_eV": {"r²SCAN": -0.35, "HSE06": -0.88, "DD-PBE0": -1.57, "HISS": -1.4, "HSE06, relaxed": -0.97}, "formation_energy_eV": {"r²SCAN": 0.62, "HSE06": 0.37, "DD-PBE0": 0.04, "HISS": 0.01, "HSE06, relaxed": 0.32}, "of_which_the_images'_correction_in_r²SCAN_eV": 0.04, "relaxed_at_+1,_in_r²SCAN_at_the_lower_cutoff": {"over_the_form_given_at_+1_eV": 1.43, "film's_furthest_atom_from_its_first_place_Å": 2.83}}], "level_(+1/−1)_from_the_conduction_edge_eV": {"r²SCAN": 0.86, "HSE06": 0.69, "DD-PBE0": 0.37, "HISS": 0.39, "HSE06, relaxed": 0.65}, "that_level_with_each_form_at_−1_eV": {"searched as H⁻ on metal": {"r²SCAN": 1.6, "HSE06": 1.51, "DD-PBE0": 1.19, "HISS": 1.22, "HSE06, relaxed": 1.47}, "searched as a hydroxyl beside two trapped electrons": {"r²SCAN": 0.86, "HSE06": 0.69, "DD-PBE0": 0.37, "HISS": 0.39, "HSE06, relaxed": 0.65}}, "stable_charge_at_the_conduction_edge,_before_any_hop": {"r²SCAN": "+1", "HSE06": "+1", "DD-PBE0": "+1", "HISS": "+1", "HSE06, relaxed": "+1"}, "those_methods_agree_on_it": true, "notes": ["In the second form at −1, the film doesn't go back once the defect is undone, but in r²SCAN stays 1.61 eV over where it began."], "note_on_the_runs": "A run of rough relaxations has up to four, with the time of all and the steps of the longest.", "run_times": ["rough r²SCAN relaxations of a search, in our DFT code, 33 runs (180 to 181 atoms): 71 to 617 s each on 8 vCPUs (AMD EPYC).", "relaxations with a learned potential, and not DFT, 2 runs (181 atoms): 6 to 8 s each on one shared H100.", "r²SCAN relaxation and single point, in our DFT code, 5 runs (180 to 181 atoms): 197 to 704 s each on 8 vCPUs (AMD EPYC, Intel Xeon).", "single points in HSE06, DD-PBE0, HISS, with the search for lower states, in our DFT code, 3 runs (180 to 181 atoms): 37 to 47 s each on one H200.", "HSE06 relaxation and single point, in our DFT code, 3 runs (180 to 181 atoms): 20 to 28 s each on one H200.", "r²SCAN force constants by finite differences, in our DFT code, 3 runs (181 atoms): 324 to 542 s each on 8 vCPUs (AMD EPYC).", "the molecule H₂ in each method, in our DFT code (2 atoms): 44 s on one H200.", "rough r²SCAN relaxations of a search, in our DFT code, 27 runs (180 to 181 atoms): 179 to 2,685 s each on 4 vCPUs (AMD EPYC, Intel Xeon).", "single points in HSE06, DD-PBE0, HISS, with the search for lower states, in our DFT code (181 atoms): 59 s on one H100.", "HSE06 relaxation and single point, in our DFT code (181 atoms): 36 s on one H100.", "single points in r²SCAN, HSE06, DD-PBE0, HISS, with the search for lower states, in our DFT code (180 atoms): 144 s on one H200.", "single points in HSE06, with the search for lower states, in our DFT code (180 atoms): 40 s on one H200."]}